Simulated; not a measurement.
{"formula": "Rb2CuAs", "space_group": "Cmcm", "property": "band gap", "method": {"name": "HSE06, without phonons or spin–orbit coupling, but for the values that name the coupling", "program": "dft", "known_error": "In our tests on 80 compounds of Cu or Ag, HSE06 missed the measured gap by 0.35 eV on average, and was usually too narrow."}, "structure": {"cell": {"a": 10.462, "b": 7.623, "c": 6.056}, "sites": [["Rb", "8g", 0.1676, 0.3508, 0.25], ["Cu", "4a", 0, 0, 0], ["As", "4c", 0, 0.7693, 0.25]], "relaxed_in": "r²SCAN+rVV10", "starting_structure": "a calculated one, made by putting other elements into a structure from the Materials Project or the Crystallography Open Database and relaxing it with the learned potential PET-OMat"}, "values": {"band_gap_eV": 1.8, "gap_type": "direct", "valence_top_at": "Γ", "conduction_bottom_at": "Γ", "least_direct_gap_eV": 1.8, "band_gap_with_spin_orbit_eV": 1.8}, "ground_state": {"method": "r²SCAN+rVV10", "program": "dft", "energy_above_hull_meV_per_atom": 0, "band_gap_eV": 1.37, "magnetic_order": "none"}, "notes_on_the_results": {"notes": ["Spin–orbit coupling doesn't change the gap in r²SCAN on this structure, and so is taken not to change HSE06's."]}, "run_times": {"this_property": ["HSE06 single point with band energies (8 atoms, 105 k-points, bands at 6 k-points): 30 s on 16 vCPUs (Intel Xeon).", "r²SCAN single point, 2 runs (8 atoms): 8 s (36 k-points) and 18 s (150 k-points) on 4 vCPUs (Intel Xeon).", "r²SCAN single point with band energies, 2 runs (8 atoms, 36 k-points): 10 s (bands at 4 k-points) and 24 s (bands at 70 k-points) on 4 vCPUs (Intel Xeon).", "r²SCAN+SOC single point with band energies (8 atoms, 36 k-points, with a search for the band edges over many further k-points): 14 s on 16 vCPUs (Intel Xeon).", "Together these used 16 vCPU-minutes.", "Of these, the runs added for a study of the band edges with spin–orbit coupling (methods run: r²SCAN, r²SCAN+SOC) used 7.7 vCPU-minutes.", "A calculation may also rest on runs that weren't added for it."]}}